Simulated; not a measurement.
{"material": "amorphous Al₇₅Mg₂₅ oxynitride with 20% N", "family": "silicate glasses and oxynitrides", "design": {"base": "Al", "second": "Mg", "second_percent": 25, "third": null, "third_percent": 0, "fourth": null, "fourth_percent": 0, "nitrogen": 20}, "nominal_atomic_percent": {"Al": 33.33, "Mg": 11.11, "N": 11.11, "O": 44.44}, "method": "One cell of this glass, which learned potentials quenched from the melt and DFT then relaxed. One cell's values scatter about the glass's. Springs kept the hot anions from pairing. So fast a quench leaves more disorder than a real glass has, and the composition may really crystallise or unmix. VASP then calculated the cells in r²SCAN+rVV10 at one k-point, without spin. A cell counts as relaxed if no force is over 0.15 eV/Å. A learned potential proposes how the ions follow a strain or a field, and directions in which it slides are pinned. That can leave one cell's modulus a fifth too high. The moduli are Voigt's averages, an upper bound. Neighbours are counted within 1.32 times the cation's usual distance to its three nearest anions, and their means are over the cations. The mean bond length averages each kind of bond's median. The formation energy is from the elements' crystals and molecules, whose runs had their own cutoff and k-meshes, with no correction. The electrons' responses are plain r²SCAN's. The spectrum is of independent electrons on a finer mesh, with the empty bands raised by HSE06's shift. Tauc's line is fitted where α is 30,000 to 200,000 per cm, and no gap is given where it ends well below the cells' lowest transitions. The index is at 633 nm, from ε∞ in a finite field, with that spectrum's dispersion.", "check_against_measurements": {"summary": "Against measurements on dense films and bulk glasses of oxides and oxynitrides, this method's mean error, and its root-mean-square error in a change, were: density 1% low and 5% (45 cases); Young's modulus 18% low and 21% (29 cases); index 1% high and 3% (34 cases); dielectric constant κ 3% low and 37% (76 cases); Tauc gap 13% low and 23% (31 cases, and 1 with no value). Over amorphous materials of all sorts, they were 1% high and 2% for 50 bond lengths, and 1% high and 13% for 53 coordination numbers. No formation energy or thermal conductivity was compared.", "properties": {"density": {"bar": "met", "least_change_taken_as_resolved": "12%"}, "Young's modulus": {"bar": "missed, with an error in a change of 21% (23% among films), against a bar of 11% and 64% for predicting no change", "least_change_taken_as_resolved": "26%"}, "refractive index": {"bar": "missed, with an error in a change of 4.1% among films, against a bar of 3.5% and 19% for predicting no change", "least_change_taken_as_resolved": "7%"}, "dielectric constant κ": {"bar": "missed, with an error in a change of 37% (45% among films), against a bar of 15% and 90% for predicting no change", "least_change_taken_as_resolved": "45%"}, "Tauc gap": {"bar": "missed, with an error in a change of 23%, against a bar of 9% and 39% for predicting no change", "least_change_taken_as_resolved": "26%"}, "mean bond length": {"bar": "missed, with an error in a change of 2.7% among films, against a bar of 2% and 22% for predicting no change", "least_change_taken_as_resolved": "4%"}, "mean coordination number": {"bar": "missed, with an error in a change of 13% (15% among films), against a bar of 10% and 69% for predicting no change", "least_change_taken_as_resolved": "17%"}}}, "atoms_in_the_cell": {"Al": 33, "Mg": 11, "N": 11, "O": 44}, "density_g_per_cm3": 2.997, "youngs_modulus_gpa": 146.183, "mean_coordination": 4.409, "mean_bond_length_angstrom": 1.887, "formation_energy_ev_per_atom": -2.742, "static_dielectric_constant": 8.835, "refractive_index": 1.753, "tauc_gap_ev": 4.558, "bulk_modulus_gpa": 96.126, "shear_modulus_gpa": 58.635, "electronic_dielectric_constant": 3.007, "hse06_gap_between_levels_at_gamma_ev": 3.976, "failures": [], "structure_from_the_learned_potential": {"cubic_cell_side_angstrom": 10.385, "positions_angstrom": {"Al": [[0.068, 4.171, 8.628], [6.502, 6.954, 6.363], [5.513, 3.09, 8.095], [5.558, 4.645, 0.16], [9.907, 10.07, 6.907], [5.449, 7.425, 1.439], [2.559, 0.688, 7.671], [0.475, 1.604, 10.093], [10.064, 8.7, 4.173], [9.749, 2.986, 5.722], [8.253, 1.954, 8.081], [1.939, 8.169, 7.461], [9.431, 7.278, 7.09], [2.866, 8.382, 4.697], [4.328, 4.558, 5.76], [4.835, 9.19, 7.092], [5.853, 9.401, 4.312], [1.956, 1.403, 2.388], [6.325, 6.592, 3.755], [0.295, 9.452, 1.368], [9.341, 5.424, 3.65], [1.336, 0.778, 5.094], [7.972, 2.522, 0.175], [3.243, 5.717, 3.266], [0.543, 6.547, 2.102], [7.435, 1.734, 3.282], [8.698, 9.625, 9.454], [1.198, 4.387, 0.942], [3.053, 4.721, 8.618], [5.947, 0.457, 9.958], [5.716, 6.577, 9.065], [7.873, 5.347, 1.455], [7.716, 9.464, 2.018]], "Mg": [[1.369, 5.31, 5.878], [4.498, 3.072, 2.781], [7.954, 4.869, 7.786], [3.087, 9.632, 10.002], [7.006, 3.861, 4.917], [4.568, 1.567, 5.136], [3.939, 10.019, 2.097], [3.352, 2.299, 10.38], [9.945, 2.78, 2.728], [2.83, 6.822, 0.267], [0.326, 6.926, 9.427]], "N": [[6.66, 1.953, 9.089], [1.487, 4.877, 9.56], [6.46, 6.329, 0.39], [9.461, 2.656, 9.374], [9.427, 9.476, 2.672], [7.29, 9.799, 0.211], [5.807, 7.795, 7.776], [2.132, 5.693, 1.863], [7.573, 5.37, 3.335], [9.796, 5.037, 1.752], [1.267, 2.547, 1.136]], "O": [[0.465, 3.732, 6.985], [1.363, 9.405, 4.551], [5.759, 5.581, 5.434], [3.33, 8.453, 6.407], [6.637, 8.102, 2.522], [8.352, 1.9, 1.766], [8.617, 0.252, 7.95], [5.463, 10.269, 5.81], [4.085, 8.32, 0.834], [0.891, 1.698, 3.707], [9.419, 8.724, 5.86], [1.235, 9.823, 7.361], [10.244, 1.195, 6.03], [6.804, 0.089, 3.253], [3.13, 5.106, 6.898], [2.515, 6.694, 4.517], [10.307, 4.403, 4.668], [4.839, 6.345, 2.777], [6.172, 4.746, 8.559], [4.066, 10.259, 8.277], [1.935, 10.164, 1.563], [9.424, 8.295, 8.546], [8.605, 2.572, 4.299], [0.786, 6.939, 6.938], [6.526, 7.926, 4.942], [9.424, 5.623, 8.661], [2.176, 7.977, 9.165], [0.494, 7.761, 0.858], [3.642, 4.229, 4.166], [7.147, 3.945, 0.668], [10.224, 6.985, 3.698], [5.234, 3.116, 6.346], [2.762, 1.247, 6.021], [8.17, 3.17, 6.781], [8.116, 6.294, 6.483], [4.426, 3.638, 0.989], [1.981, 1.215, 9.234], [3.884, 3.15, 8.711], [4.441, 0.638, 0.428], [10.11, 10.366, 10.326], [4.193, 9.045, 3.755], [3.568, 1.38, 3.085], [4.17, 5.786, 9.596], [5.996, 2.555, 3.836]]}}, "structure_relaxed_by_dft": {"cubic_cell_side_angstrom": 10.375, "positions_angstrom": {"Al": [[0.078, 4.172, 8.599], [6.5, 6.94, 6.357], [5.508, 3.083, 8.084], [5.545, 4.641, 0.157], [9.902, 10.044, 6.911], [5.44, 7.416, 1.444], [2.563, 0.69, 7.667], [0.467, 1.608, 10.084], [10.047, 8.686, 4.177], [9.751, 2.97, 5.706], [8.251, 1.951, 8.065], [1.944, 8.152, 7.456], [9.429, 7.24, 7.101], [2.864, 8.375, 4.696], [4.321, 4.551, 5.756], [4.84, 9.183, 7.084], [5.85, 9.388, 4.303], [1.949, 1.406, 2.391], [6.315, 6.581, 3.754], [0.288, 9.45, 1.37], [9.323, 5.421, 3.645], [1.34, 0.773, 5.093], [7.958, 2.518, 0.169], [3.235, 5.712, 3.262], [0.541, 6.544, 2.104], [7.429, 1.728, 3.277], [8.687, 9.613, 9.445], [1.182, 4.389, 0.936], [3.05, 4.722, 8.608], [5.928, 0.45, 9.931], [5.712, 6.579, 9.066], [7.853, 5.34, 1.455], [7.699, 9.453, 2.01]], "Mg": [[1.374, 5.302, 5.853], [4.491, 3.074, 2.782], [7.943, 4.856, 7.781], [3.071, 9.623, 10.001], [7.001, 3.851, 4.91], [4.565, 1.564, 5.124], [3.942, 10.015, 2.097], [3.342, 2.3, 10.371], [9.934, 2.789, 2.737], [2.829, 6.813, 0.273], [0.336, 6.92, 9.427]], "N": [[6.657, 1.949, 9.074], [1.485, 4.877, 9.549], [6.458, 6.323, 0.39], [9.448, 2.672, 9.358], [9.407, 9.462, 2.673], [7.27, 9.787, 0.205], [5.821, 7.795, 7.775], [2.125, 5.686, 1.86], [7.557, 5.354, 3.331], [9.778, 5.051, 1.737], [1.26, 2.551, 1.138]], "O": [[0.477, 3.726, 6.961], [1.365, 9.395, 4.539], [5.742, 5.576, 5.429], [3.335, 8.444, 6.403], [6.626, 8.095, 2.527], [8.346, 1.909, 1.764], [8.614, 0.251, 7.946], [5.465, 10.263, 5.802], [4.075, 8.315, 0.843], [0.895, 1.712, 3.718], [9.413, 8.701, 5.864], [1.245, 9.808, 7.357], [10.238, 1.184, 6.03], [6.776, 0.092, 3.232], [3.123, 5.1, 6.89], [2.509, 6.687, 4.515], [10.3, 4.384, 4.639], [4.829, 6.336, 2.781], [6.161, 4.742, 8.546], [4.063, 10.243, 8.276], [1.93, 10.161, 1.56], [9.43, 8.287, 8.545], [8.594, 2.553, 4.302], [0.799, 6.924, 6.927], [6.516, 7.915, 4.941], [9.432, 5.637, 8.606], [2.182, 7.964, 9.16], [0.497, 7.761, 0.863], [3.626, 4.222, 4.167], [7.129, 3.937, 0.662], [10.219, 6.972, 3.702], [5.232, 3.111, 6.336], [2.766, 1.247, 6.018], [8.169, 3.17, 6.769], [8.11, 6.272, 6.465], [4.411, 3.637, 0.988], [1.973, 1.226, 9.221], [3.886, 3.153, 8.71], [4.432, 0.644, 0.428], [10.096, 10.363, 10.317], [4.187, 9.038, 3.753], [3.561, 1.38, 3.087], [4.167, 5.785, 9.586], [5.987, 2.55, 3.834]]}}, "run_times": ["melt and quench on the learned potential PET-MAD-S 1.6 (with VASP's single points, to correct its pressure), 6 runs (99 atoms): 5,560 to 6,271 s each on 4 vCPUs (AMD EPYC).", "r²SCAN+rVV10 relaxation in VASP, 6 runs (99 atoms): 183 to 507 s each on 16 vCPUs (AMD EPYC, Intel Xeon).", "r²SCAN response to a field in VASP, 4 runs (99 atoms): 378 to 723 s each on 16 vCPUs (AMD EPYC, Intel Xeon).", "r²SCAN+rVV10 force constants in VASP, 4 runs (99 atoms): 348 to 700 s each on 16 vCPUs (AMD EPYC, Intel Xeon).", "r²SCAN+rVV10 elastic constants in VASP, 6 runs (99 atoms): 611 to 1,126 s each on 16 vCPUs (AMD EPYC, Intel Xeon).", "HSE06 levels in VASP, 4 runs (99 atoms): 101 to 177 s each on 16 vCPUs (AMD EPYC, Intel Xeon).", "r²SCAN optical spectrum in VASP, 4 runs (99 atoms): 308 to 391 s each on 16 vCPUs (AMD EPYC, Intel Xeon)."]}